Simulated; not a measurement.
{"formula": "EuO2", "space_group": "C2/m", "property": "magnetic ordering temperature, exchange couplings and magnons", "method": {"name": "r²SCAN+U (U = 5.4 eV on Eu) linear response, with a classical Monte Carlo", "program": "The DFT code and UppASD 6.0.2", "known_error": "Our tests had too few crystals with such spins to give its error."}, "notes": ["These values belong to the calculated collinear order, which may well not be the real one, and another order would have others.", "The spins are turned slightly, with all the electrons free to relax, and the energy is mapped on E = −Σ J e·e over pairs of unit vectors, so a positive J favours parallel spins.", "The response is on a k-mesh of 128 points, with 132 empty bands and a smearing of 0.05 eV.", "The Curie–Weiss temperature is much rougher than an ordering temperature, and can have the wrong sign where couplings compete.", "With the same couplings, quantum spins S would have mean-field and Curie–Weiss temperatures (S + 1)/S times as large as these classical ones.", "The model leaves out the spins' dipolar energy, which matters where they order at a few kelvin.", "With a U the couplings and magnons may still be too strong. Classical spins order too low, which can hide that in the temperature.", "The remaining notes are on the crystal's structure and ground state.", "r²SCAN puts Eu's filled 4f levels too high, which narrows the gap of a compound of divalent Eu or closes it, and its volume can be 5% too small. It also binds trivalent Eu too weakly, by about 0.6 eV for each Eu atom beyond its usual error, in our test against measurement.", "Beside the open 4f shell of trivalent Ce, Eu or Yb, the gap in r²SCAN usually opens at the 4f levels, and was 4 to 8 times too narrow in our tests on five oxides.", "r²SCAN can choose the wrong magnetic order, or give one to a crystal that really has none."], "caution": "Some of these results are doubtful; see the notes after them.", "structure": {"cell": {"a": 6.521, "b": 3.978, "c": 6.408, "beta": 98.37}, "sites": [["Eu", "4i", 0.2032, 0, 0.2292], ["O", "4i", 0.1512, 0, 0.86], ["O", "4i", 0.4237, 0, 0.5737]], "relaxed_in": "r²SCAN", "starting_structure": "a guess, made by putting other elements into another crystal's structure, and relaxing or resizing it with learned potentials"}, "values": {"neel_temperature_K": null}, "ground_state": {"method": "r²SCAN", "program": "dft", "energy_above_hull_meV_per_atom": 0, "magnetic_order": "antiferromagnetic", "kind_of_order_is_decided_in_this_method": false}, "notes_on_the_results": {"notes": ["None of the figures below is given as a value, since its Eu has the moment of the trivalent ion, whose real orbital moment cancels its spin, so that the real crystal may lack the model's spins on Eu.", "In this calculation it is an insulator. Its spins are Eu 6.00 μB, with what they induce around them.", "The chief couplings in meV, each with the first atom's number of such neighbours and how their spins lie: Eu–Eu −0.08 (2 at 3.67 Å, parallel), +0.01 (1 at 3.67 Å, parallel), +0.16 (4 at 3.82 Å, parallel), −0.25 (2 at 3.97 Å, parallel), −0.03 (2 at 3.97 Å, opposed), +0.04 (1 at 4.66 Å, opposed), −0.45 (1 at 4.81 Å, opposed), −0.06 (2 at 6.13 Å, opposed).", "All of one atom's couplings add up to: Eu +0.59 meV. In such a sum each counts as positive where it favours this order. The model fades them out between 7 and 14 Å, and each sum is of the faded ones, though the chief couplings are given whole. In the model, parallel spins lie 0.64 meV per spin above this order, with the structure held.", "Cooled in UppASD, the model ends in another collinear order, 0.26 meV per spin below this order. That gain is 46.2% of the cooled state's energy. In that state the Eu–Eu pairs at 3.82 Å that are parallel in this order have a mean cosine of 0.00, and the Eu–Eu pairs at 3.97 Å that are parallel in this order have a mean cosine of −1.00.", "In a classical Monte Carlo (UppASD) the cooled state orders at 2.0 K, against 4.3 K in mean field. That state isn't the collinear order that was calculated. Couplings from small turns may not hold so far from the calculated order, so they suggest only that turning some spins would lower it. The Curie–Weiss temperature is −2.6 K for these classical spins.", "In our tests this response put near neighbours' couplings up to about 4 meV too far in favour of the order that it started from. With couplings as weak as these, that can decide whether the order is stable, and raise its temperature and its magnons' energies and speeds.", "The remaining notes are on the crystal's structure and ground state.", "Its Eu has a moment of about 6 μB, which marks it as trivalent, or nearly so. The real trivalent ion has no moment in its ground state, since its orbital moment, which is left out here, cancels its spin. r²SCAN also puts its one empty majority-spin 4f level at or just above the Fermi level, which closes any real gap or makes it far too narrow.", "The magnetic order is undecided, since the lowest states are too close to rank with confidence.", "The gap depends on the order: in r²SCAN and on the same k-points, another state, with a net moment of 6.0 μB per formula unit, has a gap that is 0.21 eV narrower."]}, "run_times": {"this_property": ["r²SCAN+U single point (12 atoms, 98 k-points, spin-polarised, light settings): 19 s on 4 vCPUs (Intel Xeon).", "r²SCAN+U single point with exchange couplings (12 atoms, 128 k-points, spin-polarised): 9.7 min on 16 vCPUs (Intel Xeon).", "UppASD, classical Heisenberg Monte Carlo temperature scan with the model's ground state (4 spins and 576 couplings per cell, supercells of some thousands of spins): 53 s on 16 vCPUs (AMD EPYC).", "Together these used 2.9 vCPU-hours."]}}